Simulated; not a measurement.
{"formula": "YPS4", "space_group": "I4_1/acd", "property": "point defect", "of": {"defect": "Cl on S's site", "site": ["S", "32g", 0.0882, 0.1133, 0.0034]}, "method": {"name": "r²SCAN supercell at one k-point, searched from several starting structures in PBEsol, corrected for its size, and set against HSE06's band edges", "program": "VASP 6.6.1, with our DFT code for the band edges and the permittivity, and pydefect 0.10.1 for the correction"}, "notes": ["Charges from +1 to −1 were calculated, in a supercell of 48 atoms whose images lie 10.7 Å apart. There, at one mean-value k-point, away from Γ, VASP relaxed eleven defect structures with PBEsol, and then, with r²SCAN, the best at each charge that the defect held. A relaxation stops, often at its first step in the second functional, once it is predicted to gain under 4 meV more in the first or 8 meV in the second, and that gain is counted. One that runs out of steps may have up to 50 meV left. The size correction (after Kumagai and Oba) uses a static permittivity of 10.3 to 11.8 by axis. Of two sites it is on the one that is lowest at a charge of +1, by 0.12 eV in PBEsol. Its other charges were started only there, and on another site its levels may differ.", "The remaining notes are on the crystal's structure and ground state.", "The gap in r²SCAN is typically 20 to 30% too narrow, by our tests."], "caution": "Some of these results are doubtful; see the notes after them.", "structure": {"origin_choice": 2, "cell": {"a": 10.74, "c": 19.095}, "sites": [["Y", "8a", 0, 0.25, 0.375], ["Y", "8b", 0, 0.25, 0.125], ["P", "16e", 0.0377, 0, 0.25], ["S", "32g", 0.0661, 0.0043, 0.8391], ["S", "32g", 0.0882, 0.1133, 0.0034]], "relaxed_in": "r²SCAN", "starting_structure": "a measured one from the Crystallography Open Database"}, "values": {"host_band_gap_eV": 3.21, "stable_charges": [1, -1], "further_charges_may_be_stable": true, "transition_levels": [{"charges": "+1/-1", "above_valence_band_eV": 1.84, "below_conduction_band_eV": 1.37}], "formation_energy_with_fermi_level_at_valence_band_top_eV": {"+1": -0.47, "0": 1.39, "-1": 3.21}, "formation_energy_with_fermi_level_in_mid_gap_eV": 1.13, "growth_for_these_energies": {"favours_the_defect": "most", "chemical_potentials_from_elements_at_0_K_eV": {"Cl": -1.51, "S": -0.32}, "in_equilibrium_with": ["solid YCl₃ from the Materials Project", "solid PS (structure by analogy)"]}, "capture_of_a_carrier": {"charge_before": -1, "captures": "hole", "zero_phonon_line_eV": 1.83, "relaxation_energy_eV": 0.76, "mean_phonon_energy_meV": 30, "huang_rhys_factor": 25.8, "classical_barrier_to_nonradiative_capture_eV": 0.37, "emission_peak_if_radiative_eV": 1.07, "emission_width_at_300_K_eV": 0.49}}, "ground_state": {"method": "r²SCAN", "program": "our DFT code", "energy_above_hull_meV_per_atom": 0, "magnetic_order": "none"}, "notes_on_the_results": {"notes": ["Aligned by the mean electrostatic potential, HSE06's valence-band top lies 0.41 eV below r²SCAN's, and its conduction-band bottom 0.23 eV above r²SCAN's, whose gap is 2.57 eV with the supercell's settings. Unless it is said below, a deep level stays put while those edges move, so its depth changes by that edge's shift.", "The level (+1/−1) takes more than one electron at once, but there the charge 0 lies 0.01 eV higher, so near that a negative U isn't shown.", "At a charge of +1, it has 1 P at 2.12 Å, where S had 1 P at 2.04 Å and 1 Y at 2.91 Å (of which 1 Y is now 3.22 Å away). At a charge of −1, it has 2 Y at 2.68 to 2.72 Å, 1 P at 2.79 Å and 2 S at 2.96 to 3.18 Å, where S had 1 P at 2.04 Å, 1 Y at 2.91 Å and 1 S at 3.09 Å, and lies 0.8 Å off the site, and one P atom has moved 0.7 Å off its site.", "At a charge of −1 the defect can capture a hole from the valence-band top, which frees 1.83 eV. The atoms then move, by 4.3 amu^½ Å in mass-weighted distance, and give 0.76 eV to phonons, so the emission peaks at 1.07 eV. Of that relaxation, 0.16 eV is the correction for the cell's size, mostly for the ions' polarisation beyond it. The motion and its forces are only those within the cell. By the forces that set off that motion, the phonons' mean energy is 30 meV, and so the Huang–Rhys factor is 26. That makes the band 0.35 eV wide at half its height in the cold, and 0.49 eV at 300 K. The two states' parabolas cross 0.37 eV up, which is the classical barrier to capture without light. Any error in HSE06's gap passes into these energies. This capture is at the level (0/−1), 1.83 eV above the valence-band top and 1.38 eV below the conduction-band bottom. That isn't among the levels above, since the state at a charge of 0 misses being stable by 0.01 eV where it comes nearest. In that state, with one unpaired electron and 57% of the atoms' spin on one P and one S, it has 1 P at 2.72 Å, 2 Y at 2.74 to 2.79 Å and 2 S at 3.00 to 3.24 Å, where S had 1 P at 2.04 Å, 1 Y at 2.91 Å and 1 S at 3.09 Å, and lies 0.6 Å off the site. Stiff modes rule the phonons' mean energy, so the Huang–Rhys factor is a lower bound. The hole is taken from its band's edge, though by this method it first traps itself in this crystal, by 0.20 eV, which would lower the zero-phonon line by as much. In our tests in GaN, this method's emission peaks were 0.15 to 0.9 eV too low.", "Cl₂ is taken as no richer than at 1000 K and 1 bar, and all else is at 0 K. With the Fermi level less than 0.47 eV above the valence-band top its energy is below zero, so it would form until it had pushed the Fermi level back.", "Only the nearest neighbours are listed, so longer bonds may be left out. HSE06 often makes so wide a gap too narrow, by a few tenths of an eV or, in the widest, by over 2 eV, so levels may lie further from one edge or both than is given, and one just inside the true gap may be missed. The edges' error also passes into the formation energies of charged states, and of those with a shallow or localised carrier.", "The remaining notes are on the crystal's structure and ground state.", "Only estimates put some other structures of this formula higher, so one may still be lower. They rest on stored DFT results in our DFT code's r²SCAN+rVV10, shifted by a fit to the scale of our DFT code's r²SCAN. Only the shift depends on structures that a learned potential relaxed."], "on_the_method": {"known_error": "Twenty donors' levels were 0.15 eV from measured ones on average, but the seven deeper than 0.1 eV were 0.4 off and the worst 1.4; formation energies were 0.5 eV off for Schottky and Frenkel pairs, nearly all in halides, and a like calculation of neutral oxygen vacancies was 0.8 eV off."}}, "run_times": {"this_property": ["Our DFT code, r²SCAN single point (48 atoms, 16 k-points): 24 s on 4 vCPUs (Intel Xeon).", "Our DFT code, HSE06 single point with band energies (48 atoms, 2×2×2 k-mesh, bands at 2 k-points): 3.5 min on 32 vCPUs (Intel Xeon).", "Our DFT code, r²SCAN single point with band energies (48 atoms, 16 k-points, bands at 4 k-points): 15 s on 16 vCPUs (Intel Xeon).", "Our DFT code, r²SCAN DFPT Γ-point phonons, permittivity and Born charges with their ground state (48 atoms, 16 k-points, further k-points of its own for the field's response): 2.5 min on 16 vCPUs (AMD EPYC).", "pydefect, finite-size charge corrections, 11 runs: 1 to 4 s each on 4 vCPUs (AMD EPYC), summing to 31 s.", "Its runs, timed or not, include those on the perfect crystal, and any on an element, but not those behind its hull of competing phases."]}}